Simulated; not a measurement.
{"material": "YScO₃/KTa₀.₇₅Nb₀.₂₅O₃ on SrTiO₃(001)", "family": "junctions of perovskite oxides", "design": {"substrate": "SrTiO3", "face": "001", "first": "YScO3", "second": "KTa0.75Nb0.25O3"}, "junction": "YScO₃/KTa₀.₇₅Nb₀.₂₅O₃ on SrTiO₃(001)", "structure": "perovskite", "substrate": "SrTiO₃", "face": "(001)", "method": {"program": "dft", "version": "0.2.0 for most permittivities and relaxations of superlattices", "settings": "PAW at 520 eV. Each layer is relaxed in r²SCAN as a strained bulk crystal. Its band edges are those of a dielectric-dependent hybrid, which is PBE0 with its share of exact exchange set once to the inverse of the layer's electronic permittivity in r²SCAN. r²SCAN adds the shifts from a finer k-mesh and from spin–orbit coupling. The potentials at the atoms of an r²SCAN superlattice line up the two layers, whose middles are held while the interfaces relax, and the barriers are the mean of its two interfaces'."}, "check_against_measurements": {"summary": "The barrier for holes was compared with five measured junctions (Schafranek et al., 2011; Treske et al., 2015; Baniecki et al., 2017; Kim et al., 2019; Hoffmann et al., 2026), which are too few for a verdict. Two of the five are photoemission values that their authors think 0.3 and 0.4 eV too small, and two more junctions were left out since laboratories disagree. Its mean error was 0.58 eV in a value, more than the measured values' mean size of 0.34 eV, and 0.43 eV in a change between two junctions, which beats predicting no change (0.73 eV) only through one of the five. Two barriers calculated as 1.1 eV were measured as 0.16 and 0.30 eV, and one calculated as −0.54 eV as 0.15 eV. HSE06, which hadn't been chosen beforehand, did better on the same five, with 0.37 eV in a value and 0.16 eV in a change. The barrier for electrons did worse than predicting no change, with a mean error of 1.2 eV on six junctions, whose values were derived from valence offsets and gaps, or from tunnelling fits that their authors call underestimates (Kim et al., 2017 and 2019; Cho et al., 2021). Alloys and the gaps are unchecked.", "properties": {"barrier for holes": {"bar": "missed, with too few cases, an error in a change of 0.43 eV, against a bar of 0.35 and 0.73 for predicting no change, and an error in a value of 0.58 eV, against a bar of 0.17", "least_change_taken_as_resolved": "0.75 eV"}}, "failed": {"barrier for electrons": "an error in a change of 0.83 eV, against a bar of 0.13 and 0.27 for predicting no change"}}, "warnings": "An alloy is one small ordered cell, the interfaces are undoped, and the atoms don't vibrate. Whether a layer could be grown, or would relax its strain, separate or take another structure, is untested. Each bulk layer keeps a centre of inversion, so a ferroelectric is calculated unpolarised. The superlattice's free planes can polarise. In five junctions with a titanate, barring their moves in the plane changed the r²SCAN line-up by up to 0.05 eV. Relaxed in the DFT code's r²SCAN, eleven alloys' lattice constants lay from 0.1% below to 0.8% above the interpolated ones, so an alloy's strains can be out by that much. Two B cations in equal amounts are in rock-salt order, whose gap may be far from a random alloy's. The layers share an AO plane at one interface and a BO₂ plane at the other, and the barriers are the mean of the two. Those planes leave no charge even where the cations' valences differ, so any electron gas is left out.", "definitions": "The barrier for electrons is the second layer's conduction edge less the first's, and that for holes is the first's valence edge less the second's. Of the four methods, the last is the result, and the only one that the check against measurements speaks of. The substrate only sets the lattice in the plane. Strain is positive under tension, against a lattice that in an alloy is interpolated linearly between calculated ones.", "barriers_from_the_first_layer_into_the_second_eV": {"r²SCAN": {"electrons": -2.845, "holes": 0.214}, "HSE06": {"electrons": -3.184, "holes": 0.198}, "dielectric-dependent hybrid": {"electrons": -3.248, "holes": 0.009}, "that hybrid with spin–orbit coupling": {"electrons": -3.299, "holes": 0.015}}, "calculated_alignment": "between straddling and staggered, as one barrier is under 0.1 eV", "layers": [{"material": "YScO₃", "is_an_ordered_model_of_an_alloy": false, "strains_along_the_cell_vectors_in_the_plane_percent": [-0.9, -0.9], "principal_strains_in_the_plane_percent": [-0.9, -0.9], "strain_along_the_growth_percent": 1.2, "mean_bonds_A": {"Sc–O": 2.094}, "mean_B_O_B_angles_degrees": {"in the plane": 141.0, "across the plane": 137.8}, "electronic_permittivity_r2scan": 4.34, "share_of_exact_exchange": 0.23, "orbitals_of_the_edges_r2scan": {"valence": {"O 2p": 0.965, "Y 4p": 0.006, "Y 4d": 0.026}, "conduction": {"O 2p": 0.058, "Sc 3d": 0.841, "Y 4d": 0.101}}, "gap_eV": {"r²SCAN": 5.015, "HSE06": 6.294, "dielectric-dependent hybrid": 6.843, "that hybrid with spin–orbit coupling": 6.835}, "structure_before_relaxing_A": {"symbols": ["O", "O", "O", "O", "O", "O", "O", "O", "O", "O", "O", "O", "Sc", "Sc", "Sc", "Sc", "Y", "Y", "Y", "Y"], "cell": [[5.524, 0.0, 0.0], [0.0, 5.524, 0.0], [0.0, 0.0, 7.925734]], "positions": [[1.2429, 1.5191, -0.198139], [4.0049, 1.2429, 0.198139], [1.5191, 4.2811, -0.198139], [4.2811, 4.0049, 0.198139], [0.276206, 0.0, 1.981434], [2.485794, 2.762, 1.981434], [1.2429, 1.5191, 4.161006], [4.0049, 1.2429, 3.764728], [1.5191, 4.2811, 4.161006], [4.2811, 4.0049, 3.764728], [-0.276206, 0.0, 5.944301], [3.038206, 2.762, 5.944301], [0.0, 0.0, 0.0], [2.762, 2.762, 0.0], [0.0, 0.0, 3.962867], [2.762, 2.762, 3.962867], [2.762, 0.0, 1.981434], [0.0, 2.762, 1.981434], [2.762, 0.0, 5.944301], [0.0, 2.762, 5.944301]]}, "structure_after_relaxing_A": {"symbols": ["O", "O", "O", "O", "O", "O", "O", "O", "O", "O", "O", "O", "Sc", "Sc", "Sc", "Sc", "Y", "Y", "Y", "Y"], "cell": [[5.524, 0.0, 0.0], [0.0, 5.524, 0.0], [0.0, 0.0, 7.977825]], "positions": [[1.083969, 1.679674, 7.428888], [3.845969, 1.082326, 0.548937], [1.678031, 4.441674, 7.428888], [4.440031, 3.844326, 0.548937], [0.709903, 0.29932, 1.994456], [2.052097, 3.06132, 1.994456], [1.083969, 1.679674, 4.537849], [3.845969, 1.082326, 3.439976], [1.678031, 4.441674, 4.537849], [4.440031, 3.844326, 3.439976], [4.814097, -0.29932, 5.983369], [3.471903, 2.46268, 5.983369], [-0.0, 0.0, 0.0], [2.762, 2.762, 0.0], [0.0, -0.0, 3.988913], [2.762, 2.762, 3.988913], [2.865009, -0.308366, 1.994456], [-0.103009, 2.453634, 1.994456], [2.658991, 0.308366, 5.983369], [0.103009, 3.070366, 5.983369]]}}, {"material": "KTa₀.₇₅Nb₀.₂₅O₃", "is_an_ordered_model_of_an_alloy": true, "strains_along_the_cell_vectors_in_the_plane_percent": [-2.14, -2.14], "principal_strains_in_the_plane_percent": [-2.14, -2.14], "strain_along_the_growth_percent": 0.83, "mean_bonds_A": {"Ta–O": 1.972, "Nb–O": 1.974}, "mean_B_O_B_angles_degrees": {"in the plane": 180.0, "across the plane": 180.0}, "electronic_permittivity_r2scan": 5.04, "share_of_exact_exchange": 0.198, "orbitals_of_the_edges_r2scan": {"valence": {"O 2p": 0.999}, "conduction": {"Ta 5d": 0.446, "Nb 4d": 0.549}}, "gap_eV": {"r²SCAN": 2.383, "HSE06": 3.308, "dielectric-dependent hybrid": 3.605, "that hybrid with spin–orbit coupling": 3.551}, "structure_before_relaxing_A": {"symbols": ["O", "O", "O", "O", "O", "O", "O", "O", "O", "O", "O", "O", "Ta", "Ta", "Ta", "Nb", "K", "K", "K", "K"], "cell": [[5.524, 0.0, 0.0], [0.0, 5.524, 0.0], [0.0, 0.0, 8.087463]], "positions": [[1.2429, 1.5191, -0.202193], [4.0049, 1.2429, 0.202193], [1.5191, 4.2811, -0.202193], [4.2811, 4.0049, 0.202193], [0.276192, 0.0, 2.021866], [2.485808, 2.762, 2.021866], [1.2429, 1.5191, 4.245924], [4.0049, 1.2429, 3.841539], [1.5191, 4.2811, 4.245924], [4.2811, 4.0049, 3.841539], [-0.276192, 0.0, 6.065597], [3.038192, 2.762, 6.065597], [0.0, 0.0, 0.0], [2.762, 2.762, 0.0], [0.0, 0.0, 4.043731], [2.762, 2.762, 4.043731], [2.762, 0.0, 2.021866], [0.0, 2.762, 2.021866], [2.762, 0.0, 6.065597], [0.0, 2.762, 6.065597]]}, "structure_after_relaxing_A": {"symbols": ["O", "O", "O", "O", "O", "O", "O", "O", "O", "O", "O", "O", "Ta", "Ta", "Ta", "Nb", "K", "K", "K", "K"], "cell": [[5.524, 0.0, 0.0], [0.0, 5.524, 0.0], [-4.2e-05, 4.8e-05, 8.049216]], "positions": [[1.380094, 1.380867, 8.049212], [4.143179, 1.380135, 1e-05], [1.380778, 4.143913, 8.049207], [4.143863, 4.143181, 5e-06], [3.1e-05, 4e-05, 2.013928], [2.762002, 2.762032, 2.008677], [1.380877, 1.381734, 4.024612], [4.142267, 1.380922, 4.024595], [1.381691, 4.143126, 4.024621], [4.143081, 4.142313, 4.024604], [5.523926, 7e-06, 6.035288], [2.761956, 2.762016, 6.04054], [0.0, -0.0, -0.0], [2.762, 2.762, -0.0], [-2.1e-05, 2.4e-05, 4.024608], [2.761979, 2.762024, 4.024608], [2.762012, 1.3e-05, 2.014797], [9e-06, 2.762027, 2.014794], [2.761946, 3.5e-05, 6.03442], [-5.1e-05, 2.762021, 6.034422]]}}], "superlattice": {"thicknesses_A": {"KTa₀.₇₅Nb₀.₂₅O₃": 22.1, "YScO₃": 25.9}, "atoms_held": [1, 3, 6, 8, 11, 14, 17, 20, 23, 26, 29, 31, 34, 36, 39, 42, 45, 48, 51, 53, 56, 59, 63, 66, 70, 73, 76, 79, 82, 85, 89, 92, 95, 98, 102, 105, 108, 111, 115, 118], "structure_before_relaxing_A": {"symbols": ["O", "O", "O", "O", "O", "O", "O", "O", "O", "O", "O", "O", "O", "O", "O", "O", "O", "O", "O", "O", "O", "O", "O", "O", "O", "O", "O", "O", "O", "O", "O", "O", "O", "Ta", "Ta", "Ta", "Ta", "Ta", "Ta", "Ta", "Ta", "Nb", "Nb", "Nb", "K", "K", "K", "K", "K", "K", "K", "K", "K", "K", "K", "O", "O", "O", "O", "O", "O", "O", "O", "O", "O", "O", "O", "O", "O", "O", "O", "O", "O", "O", "O", "O", "O", "O", "O", "O", "O", "O", "O", "O", "O", "O", "O", "O", "O", "O", "O", "O", "O", "O", "Sc", "Sc", "Sc", "Sc", "Sc", "Sc", "Sc", "Sc", "Sc", "Sc", "Sc", "Sc", "Sc", "Y", "Y", "Y", "Y", "Y", "Y", "Y", "Y", "Y", "Y", "Y", "Y", "Y"], "cell": [[5.524, 0.0, 0.0], [0.0, 5.524, 0.0], [-0.000115, 0.000132, 48.063275]], "positions": [[1.380136, 1.380819, -4e-06], [1.380094, 1.380867, 8.049212], [1.380052, 1.380915, 16.098428], [4.143137, 1.380183, 8.049226], [4.143095, 1.380231, 16.098442], [1.380705, 4.143997, 48.063266], [1.380778, 4.143913, 8.049207], [1.380736, 4.143961, 16.098423], [4.143821, 4.143229, 8.049221], [4.143779, 4.143277, 16.098437], [3.1e-05, 4e-05, 2.013928], [-1.1e-05, 8.8e-05, 10.063144], [5.523947, 0.000136, 18.11236], [2.762002, 2.762032, 2.008677], [2.76196, 2.76208, 10.057893], [2.761918, 2.762128, 18.107109], [1.380877, 1.381734, 4.024612], [1.380835, 1.381782, 12.073828], [1.380793, 1.38183, 20.123044], [4.142267, 1.380922, 4.024595], [4.142225, 1.38097, 12.073811], [4.142183, 1.381018, 20.123027], [1.381691, 4.143126, 4.024621], [1.381649, 4.143174, 12.073837], [1.381607, 4.143222, 20.123053], [4.143081, 4.142313, 4.024604], [4.143039, 4.142361, 12.07382], [4.142997, 4.142409, 20.123036], [5.523926, 5.524007, 6.035288], [5.523884, 5.5e-05, 14.084504], [2.761956, 2.762016, 6.04054], [2.761914, 2.762064, 14.089756], [2.761872, 2.762112, 22.138972], [0.0, 0.0, -0.0], [5.523958, 4.8e-05, 8.049216], [5.523916, 9.6e-05, 16.098432], [2.761958, 2.762048, 8.049216], [2.761916, 2.762096, 16.098432], [5.523979, 2.4e-05, 4.024608], [5.523937, 7.2e-05, 12.073824], [5.523895, 0.00012, 20.12304], [2.761979, 2.762024, 4.024608], [2.761937, 2.762072, 12.073824], [2.761895, 2.76212, 20.12304], [2.762012, 1.3e-05, 2.014797], [2.76197, 6.1e-05, 10.064013], [2.761928, 0.000109, 18.113229], [9e-06, 2.762027, 2.014794], [5.523967, 2.762075, 10.06401], [5.523925, 2.762123, 18.113226], [2.761946, 3.5e-05, 6.03442], [2.761904, 8.3e-05, 14.083636], [5.523949, 2.762021, 6.034422], [5.523907, 2.762069, 14.083638], [5.523865, 2.762117, 22.132854], [1.083854, 1.679806, 23.580863], [1.083854, 1.679806, 31.558688], [1.083854, 1.679806, 39.536513], [3.845854, 1.082458, 24.678737], [3.845854, 1.082458, 32.656562], [3.845854, 1.082458, 40.634387], [3.845969, 1.082326, 0.548937], [1.677916, 4.441806, 23.580863], [1.677916, 4.441806, 31.558688], [1.677915, 4.441806, 39.536513], [4.439916, 3.844458, 24.678737], [4.439916, 3.844458, 32.656562], [4.439916, 3.844458, 40.634387], [4.440031, 3.844326, 0.548937], [0.709787, 0.299452, 26.124256], [0.709787, 0.299452, 34.102081], [0.709787, 0.299452, 42.079906], [2.051981, 3.061452, 26.124256], [2.051981, 3.061452, 34.102081], [2.051981, 3.061452, 42.079906], [1.083854, 1.679806, 28.667649], [1.083854, 1.679806, 36.645474], [1.083854, 1.679806, 44.623299], [3.845854, 1.082458, 27.569776], [3.845853, 1.082458, 35.547601], [3.845854, 1.082458, 43.525426], [1.677916, 4.441806, 28.667649], [1.677916, 4.441806, 36.645474], [1.677915, 4.441806, 44.623299], [4.439916, 3.844458, 27.569776], [4.439916, 3.844458, 35.547601], [4.439916, 3.844458, 43.525426], [4.813982, 5.224812, 22.135344], [4.813982, 5.224812, 30.113169], [4.813982, 5.224812, 38.090994], [4.813982, 5.224812, 46.068819], [3.471787, 2.462812, 30.113169], [3.471787, 2.462812, 38.090994], [3.471787, 2.462812, 46.068819], [5.523884, 0.000132, 24.1298], [5.523885, 0.000132, 32.107625], [5.523885, 0.000132, 40.08545], [2.761884, 2.762132, 24.1298], [2.761884, 2.762132, 32.107625], [2.761884, 2.762132, 40.08545], [2.762, 2.762, -0.0], [5.523884, 0.000132, 28.118713], [5.523884, 0.000132, 36.096538], [5.523884, 0.000132, 44.074363], [2.761884, 2.762132, 28.118713], [2.761884, 2.762132, 36.096538], [2.761884, 2.762132, 44.074363], [2.864893, 5.215766, 26.124256], [2.864893, 5.215766, 34.102081], [2.864893, 5.215766, 42.079906], [5.420876, 2.453766, 26.124256], [5.420876, 2.453766, 34.102081], [5.420876, 2.453766, 42.079906], [2.658875, 0.308498, 22.135344], [2.658875, 0.308498, 30.113169], [2.658875, 0.308498, 38.090994], [2.658875, 0.308498, 46.068819], [0.102894, 3.070498, 30.113169], [0.102894, 3.070498, 38.090994], [0.102894, 3.070498, 46.068819]]}, "structure_after_relaxing_A": {"symbols": ["O", "O", "O", "O", "O", "O", "O", "O", "O", "O", "O", "O", "O", "O", "O", "O", "O", "O", "O", "O", "O", "O", "O", "O", "O", "O", "O", "O", "O", "O", "O", "O", "O", "Ta", "Ta", "Ta", "Ta", "Ta", "Ta", "Ta", "Ta", "Nb", "Nb", "Nb", "K", "K", "K", "K", "K", "K", "K", "K", "K", "K", "K", "O", "O", "O", "O", "O", "O", "O", "O", "O", "O", "O", "O", "O", "O", "O", "O", "O", "O", "O", "O", "O", "O", "O", "O", "O", "O", "O", "O", "O", "O", "O", "O", "O", "O", "O", "O", "O", "O", "O", "Sc", "Sc", "Sc", "Sc", "Sc", "Sc", "Sc", "Sc", "Sc", "Sc", "Sc", "Sc", "Sc", "Y", "Y", "Y", "Y", "Y", "Y", "Y", "Y", "Y", "Y", "Y", "Y", "Y"], "cell": [[5.524, 0.0, 0.0], [0.0, 5.524, 0.0], [-0.000115, 0.000132, 48.063275]], "positions": [[1.085645, 1.537122, 47.534892], [1.380094, 1.380867, 8.049212], [1.38061, 1.377478, 16.068096], [4.143137, 1.380183, 8.049226], [4.141583, 1.387206, 16.131119], [1.562191, 4.398269, 47.518267], [1.380778, 4.143913, 8.049207], [1.369386, 4.140256, 16.060443], [4.143821, 4.143229, 8.049221], [4.133658, 4.149844, 16.117269], [0.116228, 0.009079, 1.947396], [-1.1e-05, 8.8e-05, 10.063144], [5.60897, -0.005475, 18.112733], [2.678402, 2.761497, 2.071701], [2.76196, 2.76208, 10.057893], [2.651667, 2.797406, 18.106642], [1.387824, 1.352471, 4.067216], [1.380835, 1.381782, 12.073828], [1.278422, 1.495898, 20.301373], [4.161187, 1.365039, 3.997549], [4.142225, 1.38097, 12.073811], [3.966208, 1.222016, 19.965396], [1.371161, 4.129719, 4.065568], [1.381649, 4.143174, 12.073837], [1.618654, 4.409117, 20.446936], [4.151765, 4.142924, 3.996016], [4.143039, 4.142361, 12.07382], [4.34629, 3.972772, 19.956319], [5.509212, 5.517697, 6.033938], [5.523884, 5.5e-05, 14.084504], [2.777243, 2.757703, 6.063906], [2.761914, 2.762064, 14.089756], [3.074082, 2.611094, 22.000502], [-0.092392, -0.001615, 0.014531], [5.523958, 4.8e-05, 8.049216], [5.525675, -0.001695, 16.096387], [2.761958, 2.762048, 8.049216], [2.750848, 2.76501, 16.090641], [5.535196, -0.021031, 4.075559], [5.523937, 7.2e-05, 12.073824], [5.469722, 0.078576, 20.139192], [2.762159, 2.739452, 3.978715], [2.761937, 2.762072, 12.073824], [2.795207, 2.877173, 20.132232], [2.753993, -0.045624, 2.080397], [2.76197, 6.1e-05, 10.064013], [2.746311, 0.014551, 18.063534], [0.008983, 2.716741, 2.076947], [5.523967, 2.762075, 10.06401], [5.518931, 2.742367, 18.053956], [2.765808, -0.008578, 6.042948], [2.761904, 8.3e-05, 14.083636], [5.525071, 2.753278, 6.042507], [5.523907, 2.762069, 14.083638], [5.57625, 2.926666, 22.191533], [1.343864, 1.509456, 23.697563], [1.083854, 1.679806, 31.558688], [1.083315, 1.683262, 39.532031], [3.99967, 1.116054, 24.563137], [3.845854, 1.082458, 32.656562], [3.849436, 1.095196, 40.631835], [3.819176, 0.980656, 0.043141], [1.909528, 4.522469, 23.71518], [1.677916, 4.441806, 31.558688], [1.672977, 4.444845, 39.530574], [4.494416, 3.87059, 24.730638], [4.439916, 3.844458, 32.656562], [4.428553, 3.860174, 40.639613], [4.548023, 3.799526, 0.042587], [0.754295, 0.273804, 26.154653], [0.709787, 0.299452, 34.102081], [0.719212, 0.312761, 42.058081], [2.091084, 3.065801, 26.137914], [2.051981, 3.061452, 34.102081], [2.037692, 3.072886, 42.057239], [1.114849, 1.668743, 28.669544], [1.083854, 1.679806, 36.645474], [1.06948, 1.689987, 44.609945], [3.889032, 1.097198, 27.509704], [3.845853, 1.082458, 35.547601], [3.845006, 1.082879, 43.517379], [1.679888, 4.418513, 28.704036], [1.677916, 4.441806, 36.645474], [1.696654, 4.464731, 44.590909], [4.473624, 3.835925, 27.591146], [4.439916, 3.844458, 35.547601], [4.450595, 3.839818, 43.540006], [5.025802, 5.52043, 22.044934], [4.815803, 5.227988, 30.116509], [4.813982, 5.224812, 38.090994], [4.904966, 5.295843, 46.02359], [3.486474, 2.454077, 30.115252], [3.471787, 2.462812, 38.090994], [3.379956, 2.514116, 45.999898], [5.668392, -0.052667, 24.173057], [5.523885, 0.000132, 32.107625], [5.522414, 0.006702, 40.071959], [2.784903, 2.772564, 24.195833], [2.761884, 2.762132, 32.107625], [2.757665, 2.768315, 40.074052], [2.802454, 2.795201, -0.029418], [5.548871, -0.007349, 28.121886], [5.523884, 0.000132, 36.096538], [5.553915, 0.005468, 44.027019], [2.790997, 2.770318, 28.124122], [2.761884, 2.762132, 36.096538], [2.730007, 2.767828, 44.036575], [2.93234, 5.238051, 26.037102], [2.864893, 5.215766, 34.102081], [2.870255, 5.221285, 42.069226], [5.456004, 2.439783, 26.142342], [5.420876, 2.453766, 34.102081], [5.40775, 2.459403, 42.068136], [2.732035, 0.349173, 22.252451], [2.66048, 0.305907, 30.120311], [2.658875, 0.308498, 38.090994], [2.679396, 0.323561, 46.053055], [0.11776, 3.072067, 30.100815], [0.102894, 3.070498, 38.090994], [0.033778, 3.064588, 46.047713]]}}, "run_times": ["r²SCAN relaxation of a strained layer in the DFT code, 4 runs (20 atoms): 35 to 98 s each on 16 vCPUs (Intel Xeon).", "r²SCAN bands and permittivity of a strained layer in the DFT code (20 atoms): 51 s on 16 vCPUs (AMD EPYC).", "r²SCAN, HSE06, dielectric-dependent hybrid and spin–orbit levels of a strained layer in the DFT code, 2 runs (20 atoms): 94 to 100 s each on 16 vCPUs (AMD EPYC).", "r²SCAN bands and permittivity of a strained layer in the DFT code (20 atoms): 304 s on 16 vCPUs (AMD EPYC).", "r²SCAN relaxation of the superlattice (120 atoms): 406 s on 16 vCPUs (Intel Xeon)."]}